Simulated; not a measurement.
{"formula": "Ba2ZnBi2", "space_group": "Ibam", "property": "electronic permittivity and Born charges", "method": {"name": "HSE06 perturbation theory, with the ions held, on the structure from r²SCAN+rVV10", "program": "dft", "known_error": "In our tests of HSE06 on 19 crystals without moments, the electronic permittivity was typically 2% from the measured one, and at worst 35% too low."}, "notes": ["The structure's stability wasn't tested in HSE06.", "The remaining notes are on the crystal's structure and ground state.", "Without spin–orbit coupling, the gap in r²SCAN+rVV10 of a compound of Pb, Bi or Po can be far wider than the real one, as it is in PbTe and Bi₂Te₃.", "With spin–orbit coupling a gap in r²SCAN+rVV10 is usually too narrow, so it needn't be nearer the real one than the gap without."], "caution": "Some of these results are doubtful; see the notes after them.", "structure": {"cell": {"a": 7.298, "b": 14.372, "c": 7.096}, "sites": [["Ba", "8j", 0.2071, 0.3647, 0], ["Zn", "4a", 0, 0, 0.25], ["Bi", "8j", 0.2088, 0.1129, 0]], "relaxed_in": "r²SCAN+rVV10", "starting_structure": "a measured one from the Crystallography Open Database"}, "values": {"electronic_permittivity": null, "refractive_index": null, "principal_refractive_indices": null, "birefringence": null, "reflectance_below_the_gap": null, "electronic_polarisability_Å3_per_formula_unit": null, "electronic_permittivity_tensor": null, "born_charges_e": null}, "ground_state": {"method": "r²SCAN+rVV10", "program": "dft", "energy_above_hull_meV_per_atom": 0, "magnetic_order": "none"}, "notes_on_the_results": {"notes": ["The numbers that follow are only as calculated, and are too unsure to count as results. The response to a field didn't converge with the k-points of our usual mesh, and no finer one was run.", "Electronic permittivity ε∞, with the ions held: 9.98 along a, 10.23 along b and 11.96 along c, with a mean of 10.72. Well below the gap and above the vibrations, the mean gives a refractive index of 3.274, and the birefringence is 0.299.", "Born charges in e, as means over directions: Ba +2.57 (principal values +2.12, +2.67 and +2.93), Zn +1.79 (principal values +1.27, +1.36 and +2.75), Bi −3.47 (principal values −4.04, −3.82 and −2.55).", "Where the gap without exact exchange is narrow or closed, as it is here, HSE06's electronic permittivity can be far off.", "Spin–orbit coupling closes the gap in r²SCAN+rVV10, so these values, which leave it out, may be far off."]}, "run_times": {"this_property": ["HSE06 single point (10 atoms, 3×3×3 k-mesh): 50 s on 16 vCPUs (AMD EPYC).", "HSE06 DFPT permittivity and Born charges with their ground state (10 atoms, 3×3×3 k-mesh): 22 min on 16 vCPUs (AMD EPYC).", "Together these used 6.1 vCPU-hours."]}}